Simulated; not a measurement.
{"formula": "Zr2Ni", "space_group": "I4/mcm", "property": "sound speeds, the Debye temperature, and rough estimates of the thermal conductivity", "method": {"name": "Christoffel's equation for sound, starting from the crystal as relaxed in revPBE", "program": "dft", "run_in": "revPBE", "by_quantity": ["Debye temperature, longitudinal speed of sound, transverse speed of sound: revPBE, from the elastic constants"], "in_general": "The elastic constants, from strained cells in the ground state's own method, give the speeds and the Debye temperature. Cahill's model gives the conductivity of a glass, and Slack's formula a rough one for the crystal, with no scattering calculated and the anharmonicity guessed from Poisson's ratio. In our test on 51 measured crystals, with r²SCAN's elastic constants, Slack's was typically off by a factor of 2.6, either way. The ground state's own program gives the stresses. Our own scripts fit the elastic constants to them, and apply the published formulas."}, "values": {"longitudinal_sound_speed_of_a_polycrystal_in_km/s": 4.42, "shear_sound_speed_of_a_polycrystal_in_km/s": 1.6, "Debye_mean_of_the_sound_speeds_in_km/s": 1.77, "highest_sound_speed_in_any_direction_in_km/s": 4.63, "lowest_sound_speed_in_any_direction_in_km/s": 0.96, "acoustic_impedance_of_a_polycrystal_in_MRayl": 31.4, "Debye_temperature_from_the_elastic_constants_in_K": 198, "least_lattice_thermal_conductivity_at_300_K_by_Cahill's_model_in_W/(m_K)": 0.56, "lattice_thermal_conductivity_at_300_K_by_Slack's_formula_in_W/(m_K)": null}, "structure": {"cell": {"a": 6.537, "c": 5.276}, "sites": [["Zr", "8h", 0.1635, 0.6635, 0], ["Ni", "4a", 0, 0, 0.25]], "relaxed_in": "revPBE", "starting_structure": "a measured one from the Crystallography Open Database"}, "notes_on_the_results": {"notes": ["Sound, from the elastic constants by the DFT code's revPBE: in a polycrystal 4.42 km/s lengthwise and 1.60 in shear, from a bulk modulus of 114 GPa, a shear modulus of 18.2 GPa and a density of 7.10 g/cm³. Its acoustic impedance is 31.4 MRayl.", "The three waves' speeds in km/s are 4.63, 1.75 and 0.96 along a; 4.62, 1.75 and 1.75 along c. Over all directions they range from 0.96 to 4.63.", "Debye temperature: 198 K, from a mean speed of 1.77 km/s, which is over the single crystal's directions and weights the slowest waves most.", "Cahill's model gives 0.56 W/(m K) at 300 K for the conductivity that its lattice would have as a glass, which is roughly the least that it could have.", "In revPBE it is a metal, whose electrons carry and scatter heat, so Slack's estimate is left out."]}, "run_times": {"this_calculation": ["revPBE relaxation in a fixed cell for the elastic constants, 4 runs (6 atoms, 13×13×13 k-mesh): from 16 s (4 steps) to 56 s (5 steps) on 16 vCPUs (AMD EPYC), summing to 2.4 min."]}}